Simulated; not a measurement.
{"formula": "BiSe2", "space_group": "C2/m", "property": "point defect", "of": {"defect": "P on Se's site", "site": ["Se", "4i", 0.4181, 0, 0.0426]}, "method": {"name": "HSE06 supercell at one k-point, with the atoms held where r²SCAN+rVV10 left them after a search in PBEsol, and corrected for its size", "program": "VASP 6.6.1, with our DFT code for the band gap and the permittivities, and pydefect 0.10.1 for the correction"}, "notes": ["Charges from +3 to −1 were calculated, in a supercell of 48 atoms whose images lie 10.9 Å apart. There, at one mean-value k-point, away from Γ, VASP relaxed 17 defect structures with PBEsol, and then, with r²SCAN+rVV10, the best at each charge that the defect held. A relaxation stops, often at its first step in the second functional, once it is predicted to gain under 4 meV more in the first or 8 meV in the second, and that gain is counted. One that runs out of steps may have up to 50 meV left. The size correction (after Kumagai and Oba) uses a static permittivity of 16 to 101 by axis, from our DFT code's perturbation theory with r²SCAN. That functional gives this crystal a direct gap of only 0.54 eV, so the permittivity is a rough one, from a coarse k-mesh that avoids the points of high symmetry. Of two sites it is on the one that is lowest at a charge of −1, by 0.56 eV in PBEsol. Its other charges were started only there, and on another site its levels may differ.", "Only the nearest neighbours are listed, so longer bonds may be left out.", "The remaining notes are on the crystal's structure and ground state.", "A crystal with this formula and space group has been made, but this one began from another, predicted structure, and needn't have the same arrangement of atoms.", "The ground state's two gaps alone don't show whether spin–orbit coupling has inverted the bands.", "Without spin–orbit coupling, the gap in r²SCAN+rVV10 of a compound of Pb, Bi or Po can be far wider than the real one, as it is in PbTe and Bi₂Te₃.", "With spin–orbit coupling a gap in r²SCAN+rVV10 is usually too narrow, unless the bands are inverted, so it needn't be nearer the real one than the gap without."], "caution": "Some of these results are doubtful; see the notes after them.", "values": {"host_band_gap_eV": 0.79}, "structure": {"cell": {"a": 10.944, "b": 4.174, "c": 9.276, "beta": 127.7}, "sites": [["Bi", "4i", 0.0419, 0, 0.3251], ["Se", "4i", 0.3126, 0, 0.3795], ["Se", "4i", 0.4181, 0, 0.0426]], "relaxed_in": "r²SCAN+rVV10", "starting_structure": "a calculated one from the Alexandria database"}, "ground_state": {"method": "r²SCAN+rVV10", "program": "our DFT code", "energy_above_hull_meV_per_atom": 41, "magnetic_order": "none"}, "notes_on_the_results": {"notes": ["VASP then ran HSE06 on three of the defect's structures and on the perfect cell, with the atoms held. Those are the states that were stable in r²SCAN or might become so, and the hybrid hasn't tested any other charge. The valence-band top is the perfect cell's highest level, moved by r²SCAN's step from its k-point to the true top, and the gap of 0.8 eV is HSE06's by our DFT code. These values leave out spin–orbit coupling, which narrows the ground state's gap by 0.36 eV.", "As the Fermi level rises through the gap, the defect's charge seems to go from +3 to −1. (+3/−1) isn't settled: at a charge of +2, not every starting structure settled in the search for a distortion that traps its electron. The charge of −1 may not be stable at all, since the state at a charge of 0 may lie lower.", "Counting from the valence-band top, the study from r²SCAN+rVV10's energies, in the same gap, has (+3/−1) unsettled at 0.47 eV.", "At a charge of −1, it has 1 Se at 2.28 Å and 2 Bi at 2.74 Å, where Se had 1 Se at 2.36 Å. At a charge of +3, it has 3 Se at 2.24 to 2.37 Å, where Se had 1 Se at 2.36 Å, and lies 1.3 Å off the site.", "Not every starting structure settled in the search for a distortion that traps an electron at a charge of +3, so a lower state at a charge of +2 may have been missed.", "These further numbers aren't settled. By HSE06's own states, at +3, +1 and −1, (+3/−1) lies 0.19 eV below the conduction-band bottom.", "The remaining notes are on the crystal's structure and ground state.", "Another structure of this formula, one from the Materials Project in space group C2/m too but with its atoms arranged differently, lies 26 meV per atom below the crystal."], "on_the_method": {"known_error": "Only two deep acceptors' levels were checked, which were 0.06 and 0.13 eV deeper than measured."}}, "run_times": {"this_property": ["Our DFT code, r²SCAN single point, 2 runs (6 atoms): 7 s (72 k-points) and 15 s (240 k-points) on 4 vCPUs (AMD EPYC).", "Our DFT code, r²SCAN single point with band energies (6 atoms, 160 k-points, bands at 226 k-points): 12 s on 16 vCPUs (AMD EPYC).", "Our DFT code, r²SCAN single point with band energies, 2 runs (6 atoms, 160 k-points): 14 s (bands at 60 k-points) and 18 s (bands at 101 k-points) on 4 vCPUs (AMD EPYC).", "Our DFT code, HSE06 single point with band energies (6 atoms, 108 k-points, bands at 9 k-points): 2.4 min on 16 vCPUs (Intel Xeon).", "Our DFT code, r²SCAN single point with band energies (6 atoms, 135 k-points, bands at 4 k-points): 14 s on 4 vCPUs (Intel Xeon).", "Our DFT code, r²SCAN DFPT permittivity and Born charges with their ground state (6 atoms, 60 k-points): 2.0 min on 16 vCPUs (Intel Xeon).", "Our DFT code, r²SCAN DFPT Γ-point phonons with their ground state (6 atoms, 60 k-points): 3.4 min on 16 vCPUs (Intel Xeon).", "pydefect, finite-size charge corrections, 21 runs: 2 to 4 s each on 4 vCPUs (Intel Xeon), summing to 56 s.", "Its runs, timed or not, include those on the perfect crystal, and the semilocal search for the defect's structures."]}}